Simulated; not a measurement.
{"formula": "C8H8HoNO9", "space_group": "P-1", "property": "relaxed structure and formation energy", "method": {"name": "r²SCAN+rVV10", "program": "our DFT code", "known_error": "On molecular and organic crystals with hydrogen in our tests, none with a Hubbard U, it put 14 formation energies 0.1 eV per atom below their measured enthalpies, and made volumes 5% too small, on average. Its competing phases and elements may have used any of our builds. Put on one zero, their energies agreed within 0.13 meV per atom in nine of ten, but about one magnetic run in fifty ended in another state."}, "notes": ["The hull is built from a list of measured and predicted phases of these elements, in the same method. Most of those were relaxed by a learned potential and then loosely by DFT, which in a few left the potential's cell as it was.", "The formation energy leaves out zero-point energy, which matters with so much hydrogen, and in our tests those of compounds rich in N–H bonds lay 0.06 to 0.19 eV per atom below their measured enthalpies.", "An organic compound can lie far above the hull and still keep, since its bonds change only over high barriers.", "The groups are judged by their atoms' distances, and leave out bonds to metals.", "A label such as H1 counts that element's sites, in the structure's order.", "Our list of phases has no other structure of this formula, so none was compared.", "Ho is calculated as trivalent, with its 4f electrons held in the core, so their moment and levels are left out. Its PAW file is pslibrary's, regenerated with an added f projector that was set by agreement with VASP.", "Holding 4f in the core leaves false steps in formation energy from one lanthanide to the next. In our tests against measurement, and relative to La₂O₃, the sesquioxides in plain r²SCAN are bound too weakly by 0.4 eV for each Pr, 0.25 for Nd and 0.1 for Sm, and too strongly by up to 0.1 for Tb to Er and 0.2 for Tm. Gd's and Lu's, with 4f in the valence, are 0.15 and 0.2 too weak on that scale. The steps are smaller in alloys. The energy above the hull mostly cancels these steps. A frozen 4f shell overstates the lanthanides' contraction. In our r²SCAN tests against measured cells, insulators' volumes were typically 2% too large with Pr or Nd and 1 to 2% too small with Dy to Tm, against 0.5% too large with Y, La or Lu.", "The gap in r²SCAN+rVV10 is usually too narrow, but the 4f levels that are left out, above all Pr's and Tb's, can really lie inside a wide gap, and make the real one narrower still."], "structure": {"cell": {"a": 6.374, "b": 9.469, "c": 9.578, "alpha": 72.25, "beta": 78.18, "gamma": 80.57}, "sites": [["N", "2i", 0.2313, 0.0534, 0.4549], ["H", "2i", 0.0328, 0.2474, 0.8668], ["H", "2i", 0.0148, 0.4051, 0.339], ["H", "2i", 0.0567, 0.3543, 0.7104], ["H", "2i", 0.0991, 0.3352, 0.0986], ["H", "2i", 0.1144, 0.2109, 0.5671], ["H", "2i", 0.266, 0.981, 0.5546], ["H", "2i", 0.2761, 1.0083, 0.8023], ["H", "2i", 0.2968, 0.8416, 0.8184], ["Ho", "2i", 0.4113, 0.711, 0.2005], ["C", "2i", 0.0887, 0.2958, 0.3334], ["C", "2i", 0.1361, 0.2554, 0.2013], ["C", "2i", 0.1416, 0.1911, 0.4592], ["C", "2i", 0.226, 0.1133, 0.1969], ["C", "2i", 0.2725, 0.0041, 0.3303], ["C", "2i", 0.2679, 0.0741, 0.0554], ["C", "2i", 0.382, 0.4825, 0.5178], ["C", "2i", 0.446, 0.56, 0.9394], ["O", "2i", 0.0528, 0.6947, 0.2095], ["O", "2i", 0.2624, 0.5528, 0.4257], ["O", "2i", 0.2633, 0.939, 0.7491], ["O", "2i", 0.2879, 0.9407, 0.0546], ["O", "2i", 0.28, 0.181, 0.9343], ["O", "2i", 0.329, 0.3851, 0.638], ["O", "2i", 0.3487, 0.8699, 0.3444], ["O", "2i", 0.3793, 0.6829, 0.9665], ["O", "2i", 0.4341, 0.5253, 0.8256]], "relaxed_in": "r²SCAN+rVV10", "before_relaxation": {"source": "a measured one from the Crystallography Open Database", "space_group": "P-1", "cell": {"a": 6.539, "b": 9.531, "c": 9.739, "alpha": 71.81, "beta": 78.86, "gamma": 80.36}, "sites": [["N", "2i", 0.2271, 0.0557, 0.4419], ["H", "2i", 0.008, 0.263, 0.859], ["H", "2i", 0.0149, 0.3882, 0.3205], ["H", "2i", 0.049, 0.332, 0.715], ["H", "2i", 0.1001, 0.325, 0.104], ["H", "2i", 0.1138, 0.2213, 0.529], ["H", "2i", 0.2593, 0.9946, 0.5227], ["H", "2i", 0.297, 0.959, 0.809], ["H", "2i", 0.336, 0.851, 0.742], ["Ho", "2i", 0.4092, 0.7094, 0.1996], ["C", "2i", 0.083, 0.2947, 0.3193], ["C", "2i", 0.1305, 0.255, 0.1906], ["C", "2i", 0.1376, 0.1948, 0.4426], ["C", "2i", 0.2224, 0.1133, 0.1874], ["C", "2i", 0.2693, 0.0067, 0.3198], ["C", "2i", 0.2694, 0.0747, 0.0471], ["C", "2i", 0.3853, 0.4807, 0.5161], ["C", "2i", 0.4394, 0.5578, 0.9422], ["O", "2i", 0.0474, 0.703, 0.2178], ["O", "2i", 0.2708, 0.5458, 0.4233], ["O", "2i", 0.2722, 0.9365, 0.7354], ["O", "2i", 0.2873, 0.9419, 0.048], ["O", "2i", 0.2875, 0.1813, 0.9297], ["O", "2i", 0.3345, 0.3863, 0.637], ["O", "2i", 0.3451, 0.8705, 0.3374], ["O", "2i", 0.3649, 0.6772, 0.9733], ["O", "2i", 0.427, 0.5252, 0.8309]]}}, "values": {"formation_energy_eV_per_atom": -1.067, "energy_above_hull_meV_per_atom": 112, "band_gap_eV": 3.02, "gap_is_direct": false, "least_direct_gap_eV": 3.09, "density_g_per_cm3": 2.65, "volume_Å3_per_atom": 9.92, "magnetic_order_without_4f_moments": "none", "covalent_groups_of_non_metals_per_formula_unit": {"C6H4NO3": 1, "H2O": 2, "C2O4": 1}, "dimensions_of_bonding": 2, "is_polar": false, "nearest_neighbours_Å": {"H–O": 0.97, "N–H": 1.03, "H–C": 1.08, "C–O": 1.25, "C–C": 1.37, "Ho–O": 2.27}, "neighbours": {"N": "1 H at 1.03 Å and 2 C at 1.34 and 1.37 Å (C–N–C 125°)", "H1, H3 and H8": "1 O at 0.98 Å, facing 1 O at 1.77 to 1.81 Å (O–H···O 150 to 168°)", "H2, H4 and H5": "1 C at 1.08 to 1.09 Å", "H6": "1 N at 1.03 Å, facing 1 O at 1.78 Å (N–H···O 151°)", "H7": "1 O at 0.97 Å, facing 1 O at 2.32 Å (O–H···O 124°)", "Ho": "8 O at 2.27 to 2.39 Å [HoO₈ triangular dodecahedron]", "C1 and C2": "1 H at 1.08 to 1.09 Å and 2 C at 1.37 to 1.39 Å (C–C–C 118 to 122°)", "C3": "1 H at 1.08 Å, 1 N at 1.34 Å and 1 C at 1.37 Å (N–C–C 121°)", "C4": "3 C (1 at 1.38, 1 at 1.43 and 1 at 1.47 Å)", "C5": "1 O at 1.26 Å, 1 N at 1.37 Å and 1 C at 1.43 Å", "C6, C7 and C8": "2 O at 1.25 to 1.28 Å (122 to 127° apart) and 1 C at 1.47 to 1.54 Å", "O1": "2 H at 0.98 Å (102° apart) and 1 Ho at 2.30 Å", "O2, O4, O5, O6, O7, O8 and O9": "1 C at 1.25 to 1.28 Å and 1 Ho at 2.27 to 2.39 Å", "O3": "2 H at 0.97 and 0.98 Å (103° apart)"}, "lowest_mixture_of_other_formulas": [{"formula": "NH4HCO3", "space_group": "Pccn", "share_of_atoms": 0.37, "formation_energy_eV_per_atom": -0.965, "structure_is_from": "the Materials Project"}, {"formula": "Ho2(CO3)3", "space_group": "I2_13", "share_of_atoms": 0.259, "formation_energy_eV_per_atom": -2.484, "structure_is_by_analogy": true}, {"formula": "C", "share_of_atoms": 0.204}, {"formula": "H2O", "space_group": "R-3", "share_of_atoms": 0.167, "formation_energy_eV_per_atom": -1.067, "structure_is_from": "the Materials Project"}], "energy_above_that_mixture_meV_per_atom": 112}, "measured": ["Measured at an unlisted temperature: a = 6.539 Å, b = 9.531 Å, c = 9.739 Å, α = 71.81°, β = 78.86° and γ = 80.36° (Zhu et al., Acta Crystallographica E, 2009; COD 2223432). The relaxed volume is 4.7% smaller. In the measured cell, the relaxed fractional coordinates put every atom but H within 0.17 Å of its measured place, and every H within 0.73 Å. A measured place of H is often rough, above all where it was found with X-rays, which hardly see H and put it too near the atom that it is bonded to."], "notes_on_the_results": {"notes": ["DFT reaches this structure both by itself and after a learned potential has taken the relaxation's first steps. No distortion of lower symmetry was looked for, except any that an order of spins or orbitals brings, so the crystal may be unstable against one.", "The strongest bonds, judged by their lengths, form layers and separate H₂O groups, and the shortest contact between those is H–O at 1.77 Å. That joins two of one kind of part, and not parts of different kinds. Between atoms other than H it is O–O at 2.66 Å.", "The formation energy is relative to N₂ molecules, H₂ molecules, hcp Ho (taken without spin, though weak 5d moments would lower that metal by about 20 meV per atom in r²SCAN with 4f frozen), graphite and O₂ molecules.", "No moments survive from a start with parallel spins.", "The band gap is indirect, from the zone-boundary point k = (0, 0, 0.5) to the zone-boundary point k = (0.5, 0, 0.5). The least direct gap lies at the zone-boundary point k = (0.5, 0, 0.5). Here k is in the reciprocal axes of the conventional cell."]}, "run_times": {"relaxation_and_ground_state": ["The learned potential PET-OMat, first guess at the structure, which DFT may not use (54 atoms): 29 s on 4 vCPUs (Intel Xeon).", "Our DFT code, r²SCAN+rVV10 single point, 2 runs (54 atoms, 18 k-points, spin-polarised): 14 to 17 s each on 16 vCPUs (AMD EPYC).", "Our DFT code, r²SCAN+rVV10 relaxation, 4 runs (54 atoms): from 11 s (12 k-points, 3 steps) to 42 s (72 k-points, 2 steps) on 16 vCPUs, summing to 1.8 min.", "Our DFT code, r²SCAN+rVV10 single point with band energies, 3 runs (54 atoms, 24 k-points): from 19 s (bands at 30 k-points) to 31 s (bands at 85 k-points) on 16 vCPUs (AMD EPYC), summing to 72 s.", "Together these used 58 vCPU-minutes."]}}